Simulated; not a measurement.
{"formula": "Mn3SBr7", "space_group": "P3", "property": "relaxed structure and formation energy", "method": {"name": "r²SCAN+U+rVV10 (U = 1.7 eV on Mn)", "program": "dft", "known_error": "On oxides and halides with a U in our tests, it missed measured formation enthalpies by 0.03 eV per atom and volumes by 2% on average. Its competing phases and elements may have used any of our builds. Put on one zero, their energies agreed within 0.13 meV per atom in nine of ten, but about one magnetic run in fifty ended in another state."}, "notes": ["A learned potential took the relaxation's first steps, and DFT finished it. No distortion of lower symmetry was looked for, except any that an order of spins or orbitals brings, so the crystal may be unstable against one.", "The hull is built from a list of measured and predicted phases of these elements, in the same method. Most of those were relaxed by a learned potential and then loosely by DFT, which in a few left the potential's cell as it was.", "The energies of the metals with a U, and of O₂, F₂ and Cl₂, each have a shift that is fitted to measured formation enthalpies.", "A label such as Br1 counts that element's sites, in the structure's order.", "Our list of phases has no other structure of this formula, so none was compared.", "In our tests on five chlorides and bromides, the gap in r²SCAN with a U was up to 1.5 eV too narrow.", "r²SCAN+U+rVV10 can choose the wrong magnetic order, or give one to a crystal that really has none."], "caution": "Some of these results are doubtful; see the notes after them.", "structure": {"cell": {"a": 7.402, "c": 5.942}, "sites": [["Mn", "3d", 0.1535, 0.3218, 0], ["S", "1a", 0, 0, 0.7958], ["Br", "1b", "1/3", "2/3", 0.2387], ["Br", "3d", 0.0028, 0.5345, 0.7541], ["Br", "3d", 0.3293, 0.1448, 0.2605]], "relaxed_in": "r²SCAN+U+rVV10 (U = 1.7 eV on Mn)", "before_relaxation": {"source": "a calculated one from the Alexandria database", "space_group": "P3", "cell": {"a": 7.438, "c": 6.572}, "sites": [["Mn", "3d", 0.153, 0.3166, 0], ["S", "1a", 0, 0, 0.824], ["Br", "1b", "1/3", "2/3", 0.2082], ["Br", "3d", 0.0077, 0.5485, 0.7747], ["Br", "3d", 0.3285, 0.1358, 0.2354]]}}, "values": {"formation_energy_eV_per_atom": -0.859, "energy_above_hull_meV_per_atom": 180, "band_gap_eV": 0.23, "gap_is_direct": false, "least_direct_gap_eV": 0.44, "density_g_per_cm3": 4.45, "volume_Å3_per_atom": 25.63, "magnetic_order": "ferromagnetic", "kind_of_order_is_decided_in_this_method": true, "net_moment_μB_per_formula_unit": 12.0, "dimensions_of_bonding": 2, "is_polar": true, "nearest_neighbours_Å": {"Mn–S": 2.39, "Mn–Br": 2.46}, "neighbours": {"Mn": "1 S at 2.39 Å and 5 Br at 2.46 to 2.76 Å [MnSBr₅ octahedron, uneven bonds, angles 83 to 100°]", "S": "3 Mn at 2.39 Å", "Br1": "3 Mn at 2.63 Å", "Br2": "2 Mn at 2.48 and 2.76 Å (94° apart)", "Br3": "2 Mn at 2.46 and 2.74 Å (87° apart)"}, "shortest_distances_of_other_pairs_Å": {"Mn–Mn": 3.57}, "lowest_mixture_of_other_formulas": [{"formula": "MnBr2", "space_group": "P-3m1", "share_of_atoms": 0.818, "formation_energy_eV_per_atom": -1.259, "structure_is_from": "the Materials Project"}, {"formula": "S2Br2", "space_group": "Aea2", "share_of_atoms": 0.182, "formation_energy_eV_per_atom": -0.05, "structure_is_from": "the Materials Project"}], "energy_above_that_mixture_meV_per_atom": 180}, "notes_on_the_results": {"notes": ["Through its 1 S and 5 Br, Mn shares edges with 4 Mn.", "The strongest bonds, judged by their lengths, form layers, and the shortest contact between those is Br–Br at 3.60 Å.", "The formation energy is relative to Mn's fitted energy, orthorhombic S₈ and solid Br₂.", "Occupations of the d shells' natural orbitals, out of 1 for each spin, with U = 1.7 eV on Mn: Mn, majority 1.00 × 2, 0.99 × 2, 0.78 and minority 0.22, 0.14, 0.05 × 2, 0.03.", "The electrons with a U may settle in several states, and this is the lowest that a search found in this cell.", "The band gap is indirect, from Γ to a point near k = (0.33, 0.33, 0.21). Both edges of the gap belong to the majority spin. The least direct gap within one spin lies at Γ. Here k is in the reciprocal axes of the conventional cell."]}, "run_times": {"relaxation_and_ground_state": ["The learned potential PET-OMat, first guess at the structure, which DFT may not use (11 atoms): 14 s on 4 vCPUs (AMD EPYC).", "r²SCAN+U+rVV10 single point, 6 runs (11 atoms, spin-polarised): from 12 s (24 k-points, light settings) to 24 s (36 k-points) on 4 vCPUs (Intel Xeon), summing to 1.9 min.", "r²SCAN+U+rVV10 single point, 17 runs (spin-polarised): from 10 s (22 atoms, 36 k-points, light settings) to 42 s (22 atoms, 48 k-points, light settings) on 16 vCPUs (Intel Xeon), summing to 6.4 min.", "r²SCAN+U+rVV10 search for the lowest filling of the orbitals, 2 runs (11 atoms, 9 k-points, spin-polarised, light settings): 14 to 23 s each on 4 vCPUs (Intel Xeon).", "r²SCAN+U+rVV10 relaxation, 7 runs (spin-polarised): from 15 s (11 atoms, 80 k-points, 2 steps) to 2.9 min (44 atoms, 50 k-points, 6 steps) on 16 vCPUs (Intel Xeon), summing to 5.8 min.", "r²SCAN+U+rVV10 single point with band energies, 3 runs (11 atoms, 200 k-points, spin-polarised): from 13 s (bands at 7 k-points) to 36 s (bands at 106 k-points) on 16 vCPUs (Intel Xeon), summing to 80 s.", "Together these used 3.8 vCPU-hours."]}}